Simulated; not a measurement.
{"formula": "Ca3(AsO4)2", "space_group": "R-3m", "property": "spin–orbit splittings at the band edges", "method": {"name": "r²SCAN with spin–orbit coupling", "program": "dft", "known_error": "In our tests on 11 semiconductors with no atom heavier than tellurium, r²SCAN's split-off energies were typically 5% under the measured ones (in Carrier and Wei, arXiv:cond-mat/0403409), while its gaps are usually too narrow, and its spin splittings have had only one test against measurement (Sakano et al., arXiv:1205.3005)."}, "notes": ["The bands, and so the gap, were made self-consistent with spin–orbit coupling, with no atom moved.", "The crystal has an inversion, which with time reversal keeps every level twofold, so no band's spins are split.", "The remaining notes are on the crystal's structure and ground state.", "The gap in r²SCAN is typically 20 to 30% too narrow, by our tests."], "values": {"r²SCAN_gap_without_the_coupling_eV": 5.03, "r²SCAN_gap_with_the_coupling_eV": 5.03, "valence_top_at": "Γ", "conduction_bottom_at": "Γ", "valence_spin_splitting_meV": 0, "valence_spin_splitting_coefficient_α_eV_Å": 0, "conduction_spin_splitting_meV": 0, "conduction_spin_splitting_coefficient_α_eV_Å": 0}, "structure": {"cell": {"a": 5.479, "c": 18.813}, "sites": [["Ca", "3a", 0, 0, 0], ["Ca", "6c", 0, 0, 0.1986], ["As", "6c", 0, 0, 0.4044], ["O", "6c", 0, 0, 0.3158], ["O", "18h", 0.1649, 0.8351, 0.1003]], "relaxed_in": "r²SCAN", "starting_structure": "a guess, made by putting other elements into another crystal's structure, and relaxing or resizing it with learned potentials"}, "ground_state": {"method": "r²SCAN", "program": "dft", "energy_above_hull_meV_per_atom": 24, "magnetic_order": "none"}, "notes_on_the_results": {"notes": ["Without the coupling, neither edge is a threefold level that lies clear of the other bands, so no split-off energy is given.", "The remaining notes are on the crystal's structure and ground state.", "The crystal lies 24 meV per atom above another structure of this formula, one from the Materials Project in space group R3."]}, "run_times": {"this_property": ["r²SCAN+SOC single point with band energies (13 atoms, 108 k-points, with a search for the band edges over many further k-points): 9 s on 16 vCPUs (AMD EPYC)."]}}